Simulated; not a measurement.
{"formula": "Ag4SeF", "space_group": "P2_1/m", "property": "plasma frequency and Fermi velocity", "method": {"name": "r²SCAN", "program": "The DFT code and BoltzTraP2 26.3.1", "known_error": "In our tests on 28 metals, its plasma frequencies missed the measured ones by 13% in the median and were mostly too high, most of all in the magnets Fe and FeSn, at 1.7 and 2.6 times the measured."}, "notes": ["BoltzTraP2 interpolated the bands from 260 irreducible k-points. The sums over the Fermi surface are at 300 K, without spin–orbit coupling. The plasma frequency is Drude's, unscreened. All electrons are taken to have one mean free path λ, which isn't calculated. Correlations that make electrons heavier are left out."], "values": {"plasma_frequency_eV": 2.38, "rms_fermi_velocity_1e5_m_per_s": 4.04, "resistivity_times_mean_free_path_1e-16_ohm_m2": 38.5, "lowest_plasma_frequency_eV": 1.6, "highest_plasma_frequency_eV": 2.73, "resistivity_times_mean_free_path_along_best_axis_1e-16_ohm_m2": 27.1, "resistivity_times_mean_free_path_along_worst_axis_1e-16_ohm_m2": 77.3}, "structure": {"cell": {"a": 6.05, "b": 6.163, "c": 6.821, "beta": 116.02}, "sites": [["Ag", "2e", 0.1034, 0.25, 0.3546], ["Ag", "2e", 0.875, 0.25, 0.6342], ["Ag", "4f", 0.3199, 0.0207, 0.7636], ["Se", "2e", 0.7353, 0.25, 0.9415], ["F", "2e", 0.4643, 0.25, 0.3447]], "relaxed_in": "r²SCAN", "starting_structure": "a calculated one from the Alexandria database"}, "ground_state": {"method": "r²SCAN", "program": "dft", "energy_above_hull_meV_per_atom": 65, "magnetic_order": "none"}, "notes_on_the_results": {"notes": ["The plasma frequency is 2.73 eV at 19° from the normal to the ab plane, 2.63 along b and 1.60 at 19° from a, with a root mean square of 2.38. On their own k-mesh, these sums have 0.25 states per eV and atom at the Fermi level.", "The resistivity times λ is 27.1 × 10⁻¹⁶ Ω m² at 17° from the normal to the ab plane, 35.6 along b and 77.3 at 17° from a, with a harmonic mean of 38.5."]}, "run_times": {"this_property": ["r²SCAN single point with band energies, 3 runs (12 atoms, 210 k-points): from 14 s (bands at 260 k-points) to 29 s (bands at 102 k-points) on 16 vCPUs (Intel Xeon), summing to 69 s.", "BoltzTraP2, band interpolation and Boltzmann transport, 2 runs (12 atoms, 4 bands): 2 s (102 irreducible k-points) and 2 s (260 irreducible k-points) on 4 vCPUs (AMD EPYC).", "Together these used 19 vCPU-minutes."]}}